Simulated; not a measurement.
{"formula": "MnB", "space_group": "Pnma", "property": "relaxed structure and ground state", "method": {"name": "r²SCAN+D4", "program": "dft", "in_general": "The crystal is relaxed with density functional theory in a plane-wave PAW code, using r²SCAN+D4, with spin. That is r²SCAN, a meta-GGA functional, with the D4 correction for dispersion forces. DFT starts from a learned potential's guess (PET-MAD or PET-OMat) where that lies near the starting structure, and from the starting structure too where the guess goes far. A few collinear magnetic orders are tried wherever a moment survives, and the relaxation keeps the starting symmetry unless such an order lowers it. All this is at 0 K, for perfectly ordered crystals, without zero-point energy, spin–orbit coupling or a Hubbard U. D4 adds an attraction between pairs of atoms, whose strength goes by their elements, their numbers of neighbours and their estimated charges, and a term for triples. For many elements the pairs' strength can change abruptly with the number of neighbours, which put steps of up to 40 meV per atom in the energies of their measured crystals as we scaled the cells. Such steps turned up with Be, Na, Mg, K, Ca, Cr, Mn, Fe, Co, Ni, Rb, Sr, Tc, Ru, Pd, In, Sn, Cs, Ba, Eu, Re, Os, Tl and Pb, though seldom with some of them. Smaller ones, of up to about 7 meV per atom, also turned up with some of the other elements, most often Mo and W.", "caveats": ["In our tests, without D4, r²SCAN made most magnetic metals' net moments too large, a few by over half. A weak moment can be several times too large, and even a large one may not be real."]}, "notes": ["In our tests, without D4, r²SCAN made most magnetic metals' net moments too large, a few by over half. A weak moment can be several times too large, and even a large one may not be real.", "The dispersion term of r²SCAN+D4 can change abruptly with an atom's number of neighbours. As we scaled measured crystals' cells, this put steps of up to 36 meV per atom in the energies of some with Mn. We didn't check this crystal or its elements' references for such a step. One could make its cell and energy wrong."], "structure": {"cell": {"a": 5.46, "b": 2.95, "c": 4.094}, "sites": [["Mn", "4c", 0.1749, 0.25, 0.1225], ["B", "4c", 0.034, 0.25, 0.6165]], "relaxed_in": "r²SCAN+D4", "starting_structure": "a measured one from the Crystallography Open Database", "before_relaxation": {"space_group": "Pnma", "cell": {"a": 5.563, "b": 2.977, "c": 4.147}, "sites": [["Mn", "4c", 0.1759, 0.25, 0.1208], ["B", "4c", 0.0341, 0.25, 0.6128]]}}, "values": {"volume_Å3_per_atom": 8.24, "density_g_per_cm3": 6.62, "formation_energy_eV_per_atom": -0.514, "band_gap_eV": 0.0, "magnetic_order": "ferromagnetic", "net_spin_moment_μB_per_formula_unit": 2.07, "largest_atomic_spin_moment_μB": 2.13}, "measured": ["Measured at 300 K: a = 5.563 Å, b = 2.977 Å and c = 4.147 Å (Bocarsly et al., Chemistry of Materials, 2019; COD 4003013). The relaxed volume is 4.0% smaller. In the measured cell, the relaxed fractional coordinates put every atom within 0.02 Å of its measured place."], "notes_on_the_results": {"notes": ["Relaxed MnB: space group Pnma, 8 atoms in the primitive cell, 8.24 Å³ per atom, 6.62 g/cm³", "Neighbours: Mn has 7 B at 2.15 to 2.21 Å and 10 Mn at 2.61 to 2.95 Å. B has 2 B at 1.80 Å (110° apart) and 7 Mn at 2.15 to 2.21 Å.", "Formation energy: −0.514 eV per atom, from antiferromagnetic δ-Mn (space group Im-3m, not its usual form) and α-rhombohedral B (space group R-3m).", "Magnetism: ferromagnetic, with a net moment of 2.07 μB per formula unit (μ₀M = 1.465 T). The moments within atomic spheres, whose radii are about 0.4 of each atom's shortest bond and so grow with it, are Mn 2.13, B −0.10 μB.", "This is the lowest state found from 18 collinear starts. On the structure relaxed from parallel spins, rougher runs with fewer k-points give the states these energies in meV per Mn, by the share of Mn–Mn pairs that are opposed: parallel, 0; none at 2.61 Å, half at 2.65 Å and half at 2.92 Å, +133; half at 2.61 Å, half at 2.65 Å and none at 2.92 Å, +150; half at 2.61 Å, half at 2.65 Å and half at 2.92 Å, +215; all at 2.61 Å, none at 2.65 Å and all at 2.92 Å, +220. With each relaxed and with the full k-points, the best other state lies 118 meV per Mn higher. The list leaves out further states, from +247 up.", "Band gap (r²SCAN+D4): none, so it is a metal. Its electrons could fill whole bands, but these overlap the next by at least 0.86 eV. The density of states at the Fermi level, averaged over about 0.1 eV, is 0.19 per eV per atom. Its spin polarisation is 25%, in favour of the minority spin."]}, "run_times": {"this_calculation": ["r²SCAN+D4 single point, 14 runs (8 atoms): from 6 s (120 k-points, spin-polarised) to 12 s (480 k-points, spin-polarised, light settings) on 4 vCPUs (AMD EPYC), summing to 2.2 min.", "r²SCAN+D4 single point, 12 runs (spin-polarised): from 3 s (16 atoms, 240 k-points, light settings) to 23 s (8 atoms, 1,296 k-points) on 16 vCPUs, summing to 2.0 min.", "r²SCAN+D4 relaxation, 3 runs (spin-polarised): from 5 s (8 atoms, 540 k-points, 6 steps) to 20 s (16 atoms, 324 k-points, 8 steps) on 16 vCPUs (AMD EPYC), summing to 38 s.", "r²SCAN+D4 single point with band energies (8 atoms, 1,296 k-points, bands at 510 k-points, spin-polarised): 9 s on 16 vCPUs (AMD EPYC).", "Together these used 54 vCPU-minutes."]}}